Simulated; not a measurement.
{"formula": "Bi12CoO20", "space_group": "I23", "property": "magnetic ground state among collinear orders", "method": {"name": "r²SCAN+U (U = 2.3 eV on Co)", "program": "dft", "known_error": "On oxides and halides with a U in our tests, it told rightly whether a magnet has a net moment or is an antiferromagnet in 158 of 184, missed measured ordered moments by 0.3 μB on average, and gave an order to 10 of 11 that really have none. Its competing phases and elements may have used any of our builds. Put on one zero, their energies agreed within 0.13 meV per atom in nine of ten, but about one magnetic run in fifty ended in another state."}, "notes": ["The moments are spins alone, and a site's is that within a sphere whose radius is about 0.4 of its atom's shortest bond.", "A label such as O1 counts that element's sites, in the structure's order.", "The values with spin–orbit coupling rest on a further run, with no atom moved and the spins started along c. All the others leave it out.", "In our tests on oxides, the gap in r²SCAN with a U missed measured ones by 0.5 eV on average, and was about as often too wide as too narrow."], "caution": "Some of these results are doubtful; see the notes after them.", "values": {"magnetic_order": "ferromagnetic", "kind_of_order_is_decided_in_this_method": false, "net_moment_μB_per_formula_unit": 5.0, "magnetisation_T": 0.11, "site_moments_μB": {"Co": 2.98, "O1": 0.35}, "with_spin_orbit": {"sizes_of_spin_moments_μB": {"Co": 2.97, "O": {"from": 0.0, "to": 0.35}}, "net_spin_moment_μB_per_formula_unit": 4.99}, "without_it_on_the_same_k_points": {"sizes_of_spin_moments_μB": {"Co": 2.98, "O": {"from": 0.0, "to": 0.35}}, "net_spin_moment_μB_per_formula_unit": 5.0}, "list_of_orders": [{"order": "parallel spins", "energy_meV_per_magnetic_atom": 0}, {"order": "spins opposed in half of the Co–Co pairs at 8.82 Å", "energy_meV_per_magnetic_atom": 0.1}, {"order": "spins opposed in all of the Co–Co pairs at 8.82 Å", "energy_meV_per_magnetic_atom": 0.5}, {"order": "no moments", "energy_meV_per_magnetic_atom": 1893}]}, "structure": {"cell": {"a": 10.189}, "sites": [["Bi", "24f", 0.0164, 0.1765, 0.6817], ["Co", "2a", 0, 0, 0], ["O", "8c", 0.1023, 0.1023, 0.1023], ["O", "8c", 0.3043, 0.3043, 0.3043], ["O", "24f", 0.012, 0.3671, 0.2519]], "relaxed_in": "r²SCAN+U (U = 2.3 eV on Co)", "starting_structure": "a calculated one from the Materials Project"}, "ground_state": {"method": "r²SCAN+U", "program": "dft", "energy_above_hull_meV_per_atom": 14}, "notes_on_the_results": {"notes": ["By their coarse meshes of k-points, the list's energies can be several meV off.", "The magnetic order is undecided, since the lowest states are too close to rank with confidence. One of them has opposed spins and no net moment, and the values are for another. The spins lie 8.8 Å or more apart and hardly couple, so they would be paramagnetic at all but the lowest temperatures.", "This is the lowest state found from four collinear starts. The list's distances and energies, per Co, are from rougher runs with fewer k-points, on the structure relaxed from parallel spins. With the full k-points, and relaxed only where that promised a gain, the best other state lies 0.1 meV per Co higher. The gap depends on the order: in r²SCAN+U and on the same k-points, another state, with opposed spins and no net moment, has a gap that is 0.12 eV wider. In the rougher runs, an opposed order at +0.5 meV per Co has a gap in r²SCAN+U that is 0.20 eV wider than parallel spins'. In the list, the state at +1893 is a metal."]}}